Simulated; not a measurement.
{"guest": "F", "face": "ScSi(010)", "about": "F in place of Si, from the face inwards. That bears on whether it gathers at the face of a growing film of ScSi, or is buried in it. The face was cut from the crystal with a = 3.98, b = 9.87, c = 3.66 Å, with Sc outermost.", "method": "Plane-wave PAW DFT in VASP 6.6.1, with its usual datasets at 450 eV. rev-vdW-DF2 made the structures, from the proposals of the learned potential PET-MAD. RPBE, BEEF-vdW and r²SCAN+rVV10 are single points on those, with all lengths scaled to each one's own lattice. The face is an ideal one, in a small cell with no other defect, and energies are electronic unless they say otherwise. The slab is Sc24Si24, 12.5 Å thick with its lowest 16 atoms held, in a cell of 0.58 nm² by 26.1 Å. Its k-mesh is 3×3 for structures and 4×4 shifted for energies, which are extrapolated from a Gaussian smearing of 0.2 eV, and have a dipole correction. The slab's runs have no spin, and each state was tested for a magnet from one start in rev-vdW-DF2. Against rev-vdW-DF2's, lengths are +1.2% in RPBE, +0.1% in BEEF-vdW, +0.2% in r²SCAN+rVV10. The guest is counted from HF less ½ H2, in the gas, and the atom that it replaces from solid Si, which needn't be in equilibrium with this compound.", "search": "One Si atom was replaced in each of 3 of its planes. At each site, PET-MAD relaxed 32 starts up to 1.5 Å off the site, and DFT the lowest one or two that stayed within 2.4 Å of it and left the other atoms on theirs. Any structure in which whole planes of the film had slid was set aside, even if lower, since these values are for the unfaulted film. The guest may be lower between the atoms, on top of the face, or where a neighbour has filled the site, none of which is sought here, and nor is any barrier.", "known_errors": ["Our check against measurements, mostly quoted ones, had only lone atoms in pure metals, with no halogen and only two on a lattice site. It added the interstitials' zero-point energies. For the deepest H's energy against the enthalpy of solution in the bulk, in 14 cases (H), rev-vdW-DF2 was off by a mean 0.11 eV (24% of their mean size), and by 21% in the changes between them, which met our mark. The first figure is 42% in RPBE, 52% in BEEF-vdW and 23% in r²SCAN+rVV10. For the face's state against the deepest, beside the enthalpy of segregation, in 15 cases (C, S, Si and H), rev-vdW-DF2 was off by a mean 0.29 eV (23% of their mean size), and by 56% in the changes between them, which missed our mark. The first figure is 25% in RPBE, 25% in BEEF-vdW and 30% in r²SCAN+rVV10. Those on a lattice site were off by 0.70 eV (50%) and 0.75 eV (79%), against measurements that we had marked beforehand as weak.", "In random samples, the differences between a case's states and tops moved by a mean 0.01 eV (1% of their mean size) and at most 0.10 eV, in 174 cases, with two more k-points each way in rev-vdW-DF2. Lone atoms' formation energies then moved by a mean 0.01 eV (1% of their mean size) and at most 0.14 eV, in 171 cases. The Bader charges' grid wasn't tested.", "Our DFT code, a second code with its own datasets, differed on the energies between states and tops by a mean 0.02 eV (1% of their mean size) and at most 0.14 eV, in 122 cases, and in r²SCAN+rVV10 by a mean 0.02 eV (1% of their mean size) and at most 0.15 eV, in 122 cases. It didn't repeat the formation energies.", "On lattice sites, a larger slab moved those differences in rev-vdW-DF2 by a mean 0.11 eV (13% of their mean size) and at most 0.53 eV, in 18 cases, and the formation energies by a mean 0.09 eV (5% of their mean size) and at most 0.59 eV, in 20 cases.", "Between the atoms, a larger slab moved those differences in rev-vdW-DF2 by a mean 0.08 eV (4% of their mean size) and at most 0.37 eV, in 9 cases, and the formation energies by a mean 0.05 eV (4% of their mean size) and at most 0.20 eV, in 9 cases.", "With three times the starts, on the same potential, 1 of 119 states and 1 of 15 tops were new or over 0.05 eV lower."], "sites": [{"site_under_the_outermost_atoms_Å": 0.4, "the_guest_lies": "beside or over the vacancy, rather than in it", "formation_energy_eV": {"rev-vdW-DF2": -0.82, "RPBE": -0.67, "BEEF-vdW": -0.92, "r²SCAN+rVV10": -0.9, "range": "0.25 eV, 30% of their mean size", "signs": "agree"}, "energy_over_that_at_5.4_Å_eV": {"rev-vdW-DF2": -1.14, "RPBE": -1.25, "BEEF-vdW": -1.24, "r²SCAN+rVV10": -1.07, "range": "0.18 eV, 15% of their mean size", "signs": "agree"}, "in_rev-vdW-DF2": {"move_off_the_site_Å": 2.0, "height_over_the_clean_face's_outermost_atoms_Å": 1.16, "nearest_neighbours_Å": {"Sc": [2.11, 2.11]}, "bader_charge_e": -0.82, "largest_move_of_a_film_atom_Å": 0.18, "it_and_its_neighbours_Å": "F 0.00 0.00 1.16; Sc 0.67 -1.66 0.04; Sc 0.67 1.66 0.04"}}, {"site_under_the_outermost_atoms_Å": 2.1, "the_guest_lies": "beside or over the vacancy, rather than in it", "formation_energy_eV": {"rev-vdW-DF2": 0.16, "RPBE": 0.46, "BEEF-vdW": 0.17, "r²SCAN+rVV10": 0.0, "range": "0.46 eV, 233% of their mean size", "signs": "too near zero to tell"}, "energy_over_that_at_5.4_Å_eV": {"rev-vdW-DF2": -0.16, "RPBE": -0.12, "BEEF-vdW": -0.16, "r²SCAN+rVV10": -0.17, "range": "0.05 eV, 33% of their mean size", "signs": "agree"}, "in_rev-vdW-DF2": {"move_off_the_site_Å": 0.96, "height_over_the_clean_face's_outermost_atoms_Å": -2.89, "nearest_neighbours_Å": {"Sc": [2.06, 2.24, 2.24]}, "bader_charge_e": -0.87, "largest_move_of_a_film_atom_Å": 0.15, "it_and_its_neighbours_Å": "F 0.00 0.00 -2.89; Sc -0.48 0.00 -4.89; Sc 1.35 1.77 -2.63; Sc 1.35 -1.78 -2.63"}}, {"site_under_the_outermost_atoms_Å": 5.4, "the_guest_lies": "beside or over the vacancy, rather than in it", "formation_energy_eV": {"rev-vdW-DF2": 0.31, "RPBE": 0.58, "BEEF-vdW": 0.33, "r²SCAN+rVV10": 0.17, "range": "0.41 eV, 118% of their mean size", "signs": "agree"}, "in_rev-vdW-DF2": {"move_off_the_site_Å": 1.07, "height_over_the_clean_face's_outermost_atoms_Å": -4.52, "nearest_neighbours_Å": {"Sc": [2.07, 2.22, 2.22]}, "bader_charge_e": -0.88, "largest_move_of_a_film_atom_Å": 0.19, "it_and_its_neighbours_Å": "F 0.00 0.00 -4.52; Sc -0.48 0.00 -2.51; Sc 1.32 1.77 -4.80; Sc 1.32 -1.77 -4.80"}}], "doubts": ["Some of these results are doubtful; see the notes after them."], "notes_on_the_results": {"doubts": ["The state at 0.4 Å may be a magnet, as its test with spin gave no usable energy."]}, "run_times": ["rev-vdW-DF2 single points on a crystal at several volumes in VASP, 2 runs (2 to 4 atoms): 395 to 665 s each on 16 vCPUs (AMD EPYC).", "RPBE single points on a crystal at several volumes in VASP, 2 runs (2 to 4 atoms): 23 to 237 s each on 16 vCPUs (AMD EPYC).", "BEEF-vdW single points on a crystal at several volumes in VASP, 2 runs (2 to 4 atoms): 395 to 801 s each on 16 vCPUs (AMD EPYC, Intel Xeon).", "r²SCAN+rVV10 single points on a crystal at several volumes in VASP, 2 runs (2 to 4 atoms): 367 to 716 s each on 16 vCPUs (AMD EPYC, Intel Xeon).", "a search with the learned potential PET-MAD, 4 runs (48 atoms): 39 to 62 s each on 16 vCPUs (AMD EPYC).", "rev-vdW-DF2 relaxation of a slab in VASP, with the learned potential PET-MAD choosing the steps, 6 runs (48 atoms): 344 to 826 s each on 16 vCPUs (AMD EPYC, Intel Xeon).", "rev-vdW-DF2 single point on a slab in VASP, with Bader's charges by critic2, 4 runs (48 atoms): 373 to 502 s each on 16 vCPUs (AMD EPYC, Intel Xeon).", "RPBE, BEEF-vdW and r²SCAN+rVV10 single points on a slab in VASP, 4 runs (48 atoms): 854 to 1,786 s each on 16 vCPUs (AMD EPYC).", "rev-vdW-DF2 test for spin in VASP, 4 runs (48 atoms): 1,075 to 4,537 s each on 16 vCPUs (AMD EPYC, Intel Xeon).", "rev-vdW-DF2 relaxation of a molecule, and its single points in four functionals, in VASP, 2 runs (2 atoms): 132 to 278 s each on 16 vCPUs (AMD EPYC, Intel Xeon)."]}